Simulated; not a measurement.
{"fragment": "Al(C2H5)3", "formula": "AlC6H15", "covered_by": "Al*, 16 in the cell, or 14.9 a nm²", "face": "RuAl(100)", "about": "Part of a network of reactions for the thermal atomic layer deposition of RuAl on itself. The slab was cut from the crystal at rev-vdW-DF2's lattice (a = 2.993 Å), and is 8.8 Å thick, with its lowest 57% of atoms held and Al outermost. In rev-vdW-DF2 it had the lowest surface energy of 8 endings of 5 low-index faces that aren't polar, each in its smallest cell, at chemical potentials midway between those of the film's equilibria with its two neighbouring solids. In rev-vdW-DF2's tests of this slab with Cl, CO and an adatom, a finer k-mesh than the energies' moved an energy of adsorption by up to 0.02 eV (0.9%), a wider cell (where the site was the same) by 0.02 eV (0.9%), and more held layers by 0.02 eV (1.2%), where the percentages are of those energies' mean size.", "method": "Plane-wave PAW DFT in our DFT code. rev-vdW-DF2 made the structures and vibrations, from starts that learned potentials proposed, and r²SCAN+rVV10, optB88-vdW and RPBE are single points on those structures. optB88-vdW is close kin to rev-vdW-DF2, so their agreement shows little. RPBE has no dispersion, so it binds large fragments too weakly, to the slab and to each other. A star marks what is adsorbed. Energies are electronic, with no zero-point energy unless they say so. PET-MAD ran with D3 dispersion. The slab is Al48Ru36, with its lowest 48 atoms held, in a cell of 1.07 nm² by 30 Å, with a dipole correction. Its k-mesh is 2×2 shifted for structures and 3×3 for energies, which are extrapolated from a Gaussian smearing of 0.2 eV. Each energy had a search for lower electronic states. rev-vdW-DF2's also tested for a magnet, and the other methods have spin only where it found one. In a bond or a structure the slab's atoms are marked (s) and the layer's (l), and z is from the slab's highest atom under the layer alone. Atoms count as bonded within 1.22 times the sum of their covalent radii plus 0.1 Å, and hollows of different stacking aren't told apart. Wavenumbers are with the slab held still, so by the reduced mass the stretch of a bond to one of its atoms is too low, by up to about half where that atom is much the lighter. The layer is held still too, so the stretch of a heavy atom's bond to one of its light atoms can be several times too low. The layer serves as the surface. Its atoms stay near their places in the lowest arrangement found in which all touch the slab, and none of the slab's moves by over about 1.8 Å. Each energy is taken against that layer alone. Whatever the equation names is added to the whole layer. Whether such a layer would form, or last at a process's temperature, isn't tested here.", "the_layer_alone_in_rev-vdW-DF2": {"copies_by_their_bonds": {"Al to 4 Al and 1 Ru": 8, "Al to 4 Al": 4, "no bond to the slab": 4}, "contacts_of_bonding_length_between_copies": {"Al–Al": 40}}, "known_errors": ["Against 9 binding energies of H, O and small molecules on Ru, Rh and Ir, derived from measurements, the mean absolute error was 0.33 eV (29% of the mean size) in rev-vdW-DF2, 0.49 (43%) in r²SCAN+rVV10, 0.33 (29%) in optB88-vdW and 0.29 (25%) in RPBE. In rev-vdW-DF2, all of them were too strong. RPBE's error is mostly that of NH₃ and two alkanes, which it binds too weakly or not at all. In rev-vdW-DF2, 7 differences between them of over 0.2 eV (0.61 on average) were 25% off, and 100% had the right sign. So rev-vdW-DF2 missed our pass mark (0.2 eV and 25%, with differences under 50% off and 85% right in sign). Trends between faces are barely tested. No measured case had a halogen, a precursor or a large ligand, or was on Mo or a compound.", "In all 26 whole reactions that were checked against tabulated enthalpies (of metal halides, carbonyls and RuO₄), all four methods put the way from the gaseous precursor to the film too far uphill, by a mean 1.6 to 1.9 eV a molecule (47% to 57% of the mean size). Their spread doesn't show this error, and how it's shared among the steps is unknown.", "That check is of clean faces. Among spectators only two values were checked, water's binding among O on Ru and CO's barrier to burning among O on Rh (with 0.44 of a layer, against the measured 0.5), and the mean absolute error was 0.18 eV (20% of the mean size) in rev-vdW-DF2, 0.33 (37%) in r²SCAN+rVV10, 0.18 (21%) in optB88-vdW and 0.27 (30%) in RPBE. These are too few for a pass.", "A lower arrangement may exist. A fragment that is no step's reactant has seldom had such a start.", "Of 161 random states and tops on covered faces, a search twice as long from another seed found one lower by over 0.1 eV for 29 (18%), by 1.12 eV at most, and only a higher one for 25. It found one for 1 of the 2 that had none.", "In 14 random cases with no spin in the narrower cells, VASP's r²SCAN+rVV10 gave the saddles' heights over their two ends within 0.008 eV of this program's on average (1.0% of their mean size), and 0.04 eV at worst."], "search": "The learned potential PET-MAD relaxed 112 starts, and then 96 changes to the lowest. The starts brought the free molecule down onto the layer, and as that could bond its centre to the surface, 72 more were docked. Another learned potential relaxed the lowest again, with more starts. DFT relaxed 5 of the proposed structures.", "reaction": "Al(C2H5)3(g) → Al(C2H5)3*", "its_energy_eV": {"covered": {"rev-vdW-DF2": -1.22, "r²SCAN+rVV10": -1.44, "optB88-vdW": -1.29, "RPBE": -0.11, "range": "1.33 eV, 131% of their mean size (0.22 eV without RPBE)", "signs": "agree"}, "clean": {"rev-vdW-DF2": -1.69, "r²SCAN+rVV10": -1.89, "optB88-vdW": -1.69, "RPBE": -0.3}}, "rise_from_the_clean_face_eV": {"rev-vdW-DF2": 0.47, "r²SCAN+rVV10": 0.45, "optB88-vdW": 0.4, "RPBE": 0.19, "range": "0.28 eV, 74% of their mean size (0.07 eV without RPBE)", "signs": "agree"}, "in_rev-vdW-DF2": {"bonded": "Al to 2 Al; C to 1 Al", "bonded_on_the_clean_face": "Al to 4 Al and 1 Ru; C to 1 Al (×2)", "bonds_to_the_slab_Å": {"Al1–Al(l)": [2.62, 2.98], "C2–Al(l)": [2.07]}, "own_bonds_Å": {"Al1–C2": 2.46, "C2–C5": 1.54, "Al1–C9": 1.99, "C9–C12": 1.54, "Al1–C16": 1.99, "C16–C19": 1.54}, "bader_charge_e": -0.3, "bader_charges_e": {"Al1": 1.98, "C2": -0.75, "C5": 0.02, "C9": -0.64, "C12": 0.03, "C16": -0.65, "C19": 0.02}, "work_function_eV": {"the_layer_alone": 4.3, "with_it": 4.04}, "structure_Å": "Al1 0.00 0.00 5.28; C2 -0.08 -2.46 5.17; H3 -0.36 -1.86 6.07; H4 -0.89 -3.22 5.21; C5 1.29 -3.11 5.40; H6 1.38 -3.52 6.42; H7 2.11 -2.40 5.25; H8 1.45 -3.95 4.70; C9 1.15 0.23 6.89; H10 0.56 -0.06 7.78; H11 2.01 -0.47 6.85; C12 1.67 1.67 7.05; H13 0.85 2.40 7.13; H14 2.29 1.97 6.19; H15 2.29 1.79 7.96; C16 -1.92 0.51 5.39; H17 -2.50 0.08 4.56; H18 -2.33 0.04 6.31; C19 -2.14 2.03 5.45; H20 -3.20 2.30 5.52; H21 -1.73 2.53 4.55; H22 -1.63 2.49 6.32; Al(l) 1.32 0.45 3.07; Al(l) -0.34 -2.06 3.16"}, "doubts": ["Some of these results are doubtful; see the notes after them."], "notes_on_the_results": {"doubts": ["In rev-vdW-DF2 2 of 5 starts of Al(C2H5)3* didn't stay as they were. The lowest of those became Al(C2H5)2* + C2H5*, 0.52 eV below the given state, which may be short-lived.", "The layer itself may not last. In rev-vdW-DF2 a structure of it in which a copy rose out of contact with the slab lay 0.46 eV lower, and was set aside."]}, "run_times": ["a search for a fragment's layers with the learned potential PET-MAD (108 atoms): 731 s on 16 vCPUs (AMD EPYC).", "anneals by molecular dynamics, and relaxations with a learned potential, and not DFT (100 atoms): 118 s on one shared H100.", "relaxations with a learned potential, and not DFT, 2 runs (100 to 122 atoms): 1 to 35 s each on one shared H100.", "rev-vdW-DF2 relaxation of a slab in our DFT code, 9 runs (100 to 122 atoms): 37 to 612 s each on 16 vCPUs (AMD EPYC, Intel Xeon).", "rev-vdW-DF2 single point on a slab in our DFT code, with a search for lower electronic states, 4 runs (100 to 122 atoms): 21 to 1,519 s each on 16 vCPUs (AMD EPYC, Intel Xeon).", "a search for a fragment's poses with the learned potential PET-MAD (122 atoms): 1,687 s on 16 vCPUs (AMD EPYC).", "r²SCAN+rVV10 single point on a slab in our DFT code, with a search for lower electronic states, 2 runs (100 to 122 atoms): 101 to 263 s each on 16 vCPUs (AMD EPYC, Intel Xeon).", "optB88-vdW single point on a slab in our DFT code, with a search for lower electronic states, 2 runs (100 to 122 atoms): 52 to 81 s each on 16 vCPUs (AMD EPYC, Intel Xeon).", "RPBE single point on a slab in our DFT code, with a search for lower electronic states, 2 runs (100 to 122 atoms): 59 to 74 s each on 16 vCPUs (AMD EPYC, Intel Xeon).", "rev-vdW-DF2 force constants of an adsorbate by finite differences in our DFT code, 4 runs (122 atoms): 646 to 1,176 s each on 16 vCPUs (AMD EPYC, Intel Xeon)."]}